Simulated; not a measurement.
{"formula": "CdZn4S5", "space_group": "P3m1", "property": "piezoelectric response", "method": {"name": "r²SCAN, from the Berry phases and stresses of strained cells, the Born charges and the vibrations at Γ, at 0 K", "program": "dft", "known_error": "In our tests of r²SCAN on three crystals like wurtzite, d₃₃ was 2 to 20% from the measured one, and a soft crystal's coefficients, or those whose electrons' and atoms' parts largely cancel, can be much further off."}, "notes": ["The coefficients are the independent ones of one domain, in Voigt's notation, with x along a and y in the plane of a and b. e is for a held strain, and d for a free crystal.", "The remaining notes are on the crystal's structure and ground state.", "The gap in r²SCAN is typically 20 to 30% too narrow, by our tests."], "caution": "Some of these results are doubtful; see the notes after them.", "structure": {"cell": {"a": 3.864, "c": 31.972}, "sites": [["Cd", "1a", 0, 0, 0], ["Cd", "1a", 0, 0, 0.2094], ["Zn", "1a", 0, 0, 0.4092], ["Zn", "1a", 0, 0, 0.6029], ["Zn", "1a", 0, 0, 0.7966], ["Zn", "1b", "1/3", "2/3", 0.1027], ["Zn", "1b", "1/3", "2/3", 0.3123], ["Zn", "1b", "1/3", "2/3", 0.506], ["Zn", "1b", "1/3", "2/3", 0.6998], ["Zn", "1b", "1/3", "2/3", 0.8932], ["S", "1a", 0, 0, 0.0791], ["S", "1a", 0, 0, 0.2885], ["S", "1a", 0, 0, 0.4822], ["S", "1a", 0, 0, 0.676], ["S", "1a", 0, 0, 0.8697], ["S", "1b", "1/3", "2/3", 0.1754], ["S", "1b", "1/3", "2/3", 0.3854], ["S", "1b", "1/3", "2/3", 0.5791], ["S", "1b", "1/3", "2/3", 0.7728], ["S", "1b", "1/3", "2/3", 0.9659]], "relaxed_in": "r²SCAN", "starting_structure": "a calculated one from the Materials Project"}, "values": {"largest_longitudinal_e_C_per_m2": 0.2, "largest_longitudinal_d_pC_per_N": 3.5, "largest_shear_d_pC_per_N": 6.6, "size_of_hydrostatic_d_pC_per_N": 0.7, "largest_longitudinal_g_mV_m_per_N": 44.9, "largest_thickness_coupling_k2_percent": 0.5, "largest_shear_thickness_coupling_k2_percent": 1.2, "largest_clamped_film_e31f_C_per_m2": 0.25, "largest_harvesting_figure_GPa": 0.8, "e_C_per_m2": {"e15": -0.15, "e22": 0.08, "e31": -0.15, "e33": 0.2}, "d_pC_per_N": {"d15": -6.1, "d22": 1.3, "d31": -1.5, "d33": 2.3}, "elastic_constants_GPa": {"C11": 112, "C12": 54.5, "C13": 45.5, "C33": 144, "C44": 24.1, "C14": -0.1}}, "ground_state": {"method": "r²SCAN", "program": "dft", "energy_above_hull_meV_per_atom": 23, "magnetic_order": "none"}, "notes_on_the_results": {"notes": ["The longitudinal e is largest in size along c, at +0.20 C/m². Of that, −0.72 comes from the electrons with the atoms held, and +0.92 from the atoms' shifts, to which the vibration at 267 cm⁻¹ (70% S and 26% Zn, by kinetic energy) gives +0.89.", "A plate's most nearly longitudinal thickness vibration has a coupling k² of up to 0.5%, with the plate's normal along (x, y, z) = (0.00, −0.90, 0.44). Along it, the static permittivity with the cell held is 8.6, and the stiffness against stretching is 108 GPa. A shear thickness vibration's k² is up to 1.2%, with the normal along (x, y, z) = (0.00, 1.00, 0.03). Its motion is along (x, y, z) = (0.00, −0.03, 1.00), with an e of 0.15 C/m² in size and a stiffness at zero field of 24.1 GPa. The static permittivity along that normal is 8.5.", "In a film that its substrate holds in the plane, the transverse coefficient e₃₁,f, which is the charge on its faces for a stretch in the plane, is up to 0.25 C/m² in size, with the film's normal along (x, y, z) = (0.00, −0.92, 0.39). With that normal, e₃₁,f is +0.25 C/m² for a stretch along (x, y, z) = (0.00, 0.39, 0.92), against +0.11 for one across that. Of the +0.25, −0.67 comes from the electrons with the atoms held, and +0.92 from the atoms' shifts. The harvesting figure e₃₁,f²/ε is up to 0.8 GPa, with the normal along (x, y, z) = (0.00, −0.92, 0.39), where the film's relative permittivity is 8.6.", "In size, the largest longitudinal d is 3.5 pC/N, along (x, y, z) = (0.00, −0.89, 0.45). The largest voltage coefficient g of a plate with electrodes on its faces, which is d over the free crystal's permittivity, both along its normal, is 44.9 mV m/N, along (x, y, z) = (0.00, −0.89, 0.45). The largest shear coefficient of any cut is 6.6 pC/N in size, with the field along a, and the shear in a plane that contains the field. The hydrostatic coefficient, which is the polarisation that an equal pressure on all sides gives, is 0.7 pC/N in size. For a field along the polar axis, in whichever sense gives the larger result, the least of the three principal strain coefficients is −1.5 pC/N.", "The electrons' and the atoms' parts largely cancel, so e and the figures that follow from it are rough."]}, "run_times": {"this_property": ["r²SCAN DFPT Γ-point phonons, permittivity and Born charges with their ground state (20 atoms, 49 k-points, further k-points of its own for the field's response): 2.2 min on 16 vCPUs (AMD EPYC).", "r²SCAN single point with Berry-phase polarisation, 5 runs (20 atoms, 162 k-points): 78 s to 3.5 min each on 16 vCPUs (AMD EPYC), summing to 10 min.", "Together these used 3.4 vCPU-hours."]}}